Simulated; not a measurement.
{"formula": "ScRu", "space_group": "Pm-3m", "property": "relaxed structure and formation energy", "method": {"name": "r²SCAN", "program": "dft", "known_error": "On alloys and other crystals with few anions or none in our tests, it missed measured formation enthalpies by 0.05 eV per atom and volumes by 1.5% on average."}, "notes": ["A learned potential took the relaxation's first steps, and DFT finished it. No distortion of lower symmetry was looked for, except any that an order of spins or orbitals brings, so the crystal may be unstable against one.", "The hull is built from a list of measured and predicted phases of these elements, in the same method. Most of those were relaxed by a learned potential and then loosely by DFT, which in a few left the potential's cell as it was.", "In our tests the cohesive energies of 22 transition metals missed by 0.4 eV per atom on average, and a compound carries its elements' errors in proportion.", "The states at the Fermi level are averaged over about 0.1 eV.", "The formation energy is relative to hcp Sc (ferromagnetic in r²SCAN, unlike the real metal; the moments lower it by about 40 meV per atom) and hcp Ru.", "Our list of phases has no other structure of this formula, so none was compared."], "values": {"formation_energy_eV_per_atom": -0.559, "energy_above_hull_meV_per_atom": 0, "cohesive_energy_eV_per_atom": 5.72, "band_gap_eV": 0.0, "states_at_fermi_level_per_eV_per_atom": 0.76, "unenhanced_sommerfeld_coefficient_mJ_per_K2_per_mol_of_atoms": 1.8, "density_g_per_cm3": 7.45, "volume_Å3_per_atom": 16.28, "magnetic_order": "none", "dimensions_of_bonding": 3, "is_polar": false, "nearest_neighbours_Å": {"Sc–Ru": 2.77}, "neighbours": {"Sc": "8 Ru at 2.77 Å and 6 Sc at 3.19 Å", "Ru": "8 Sc at 2.77 Å and 6 Ru at 3.19 Å"}, "lowest_mixture_of_other_formulas": [{"formula": "Sc5Ru4", "space_group": "I4/mmm", "share_of_atoms": 0.75, "formation_energy_eV_per_atom": -0.565, "structure_is_from": "our own calculations"}, {"formula": "ScRu2", "space_group": "P6_3/mmc", "share_of_atoms": 0.25, "formation_energy_eV_per_atom": -0.404, "structure_is_from": "the Materials Project"}], "energy_above_that_mixture_meV_per_atom": -34}, "measured": ["Measured at an unlisted temperature: a = 3.203 Å (Transactions of the Metallurgical Society of AIME 224, 1082, 1962; COD 1523180). The relaxed volume is 0.9% smaller.", "The measured enthalpy of formation is −0.461 ± 0.023 eV per atom, by direct synthesis calorimetry, taken here to be of the form with space group Pm-3m (Selhaoui and Kleppa, Journal of Alloys and Compounds, 1993).", "The measured melting point is 2033 K, by the Pirani-Alterthum method (Eremenko et al., Journal of Alloys and Compounds, 1995).", "A measured enthalpy of formation is usually for about 298 K, and from the elements in their standard states. It includes zero-point motion and the heat that the compound and its elements take up from 0 K, which a calculated formation energy leaves out.", "Measured: density 7.4 g/cm³ (B2).", "Measured: formation enthalpy -89 kJ/mol (powder, direct synthesis calorimetry).", "Measured: formation enthalpy -89 kJ/mol (give or take 0.023, by direct synthesis calorimetry).", "Measured: volume 16.43 Å³/atom (diffraction)."], "structure": {"cell": {"a": 3.193}, "sites": [["Sc", "1a", 0, 0, 0], ["Ru", "1b", 0.5, 0.5, 0.5]], "relaxed_in": "r²SCAN", "before_relaxation": {"source": "a measured one from the Crystallography Open Database", "space_group": "Pm-3m", "cell": {"a": 3.203}, "sites": [["Sc", "1a", 0, 0, 0], ["Ru", "1b", 0.5, 0.5, 0.5]]}}, "notes_on_the_results": {"notes": ["The relaxed crystal is itself among the listed phases, one from the Materials Project, and the Materials Project or the COD lists a sample in its space group.", "No lower state came from starting with parallel or opposed spins."]}, "run_times": {"relaxation_and_ground_state": ["r²SCAN single point, 9 runs: from 2 s (2 atoms, 13×13×13 k-mesh, light settings) to 30 s (4 atoms, 1,024 k-points, spin-polarised, light settings) on 4 vCPUs, summing to 81 s.", "r²SCAN relaxation, 2 runs (2 atoms, 4 steps): 7 s (2,916 k-points) and 19 s (6,912 k-points) on 4 vCPUs (Intel Xeon).", "r²SCAN single point with band energies (2 atoms, 1,372 k-points, bands at 231 k-points): 2 s on 4 vCPUs (AMD EPYC).", "Together these used 7.3 vCPU-minutes."]}}